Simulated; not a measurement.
{"formula": "In2Se3", "space_group": "Cc", "property": "Seebeck coefficient against doping and temperature", "of": {"carriers": "holes"}, "method": {"name": "Boltzmann equation at a constant relaxation time, on HSE06's bands with spin–orbit coupling, as our own script fitted them to its levels and r²SCAN's", "program": "The DFT code and BoltzTraP2 26.3.1", "known_error": "In our only tests with gaps over 1 eV in r²SCAN, on three oxides and TiCoSb, whose gaps reach 2.2 eV, it fell short of all 14 measured coefficients, typically by a third."}, "notes": ["BoltzTraP2 interpolated the bands from 183 k-points that symmetry leaves distinct, and misses further points near the edges by about 2 meV.", "Each mass is that of one parabolic band with as many holes and the same conductivity or Seebeck coefficient.", "The values without an axis are for grains of all orientations side by side. In so low a symmetry the axes are the conductivity's principal ones, which are found anew at each doping and temperature.", "While one sign of carrier conducts, the coefficient depends on how the relaxation time changes with energy, and not on its length. The second set of values has scattering in proportion to the density of states, which in doped crystals missed measurements by more, nearly always falling short, and sometimes had the wrong sign.", "Doping only moves the Fermi level in the static crystal's bands, which is crude at 10²¹ per cm³. Phonon drag and polarons are left out, and whether the crystal can be so doped or so heated isn't calculated."], "caution": "Some of these results are doubtful; see the notes after them.", "structure": {"cell": {"a": 7.093, "b": 12.275, "c": 7.077, "beta": 109.23}, "sites": [["In", "4a", 0, 0.0847, 0], ["In", "4a", 0.0281, 0.2558, 0.5036], ["Se", "4a", 0.1249, 0.4243, 0.3517], ["Se", "4a", 0.138, 0.2669, 0.8956], ["Se", "4a", 0.1781, 0.0801, 0.3912]], "relaxed_in": "r²SCAN+rVV10", "starting_structure": "a calculated one from the Alexandria database"}, "values": {"net_doping_per_cm3": [1e+18, 1e+19, 1e+20, 1e+21], "seebeck_coefficient_microvolt_per_K": {"300 K": [475, 284, 130, 51], "600 K": [605, 409, 226, 91], "900 K": [677, 480, 288, 123]}, "seebeck_coefficient_with_scattering_by_density_of_states_microvolt_per_K": {"300 K": [384, 195, 52, 2], "600 K": [503, 307, 128, 21], "900 K": [573, 380, 190, 48]}, "seebeck_coefficient_by_axis_microvolt_per_K": {"best conducting": {"300 K": [473, 281, 127, 50], "600 K": [601, 404, 222, 86], "900 K": [670, 472, 280, 112]}, "second": {"300 K": [479, 288, 134, 49], "600 K": [612, 415, 232, 103], "900 K": [694, 497, 306, 153]}, "third": {"300 K": [492, 301, 147, 63], "600 K": [631, 434, 250, 103], "900 K": [702, 505, 312, 140]}}, "conductivity_over_relaxation_time_1e18_per_ohm_m_s": {"300 K": [0.046, 0.44, 3.6, 20], "600 K": [0.031, 0.3, 2.8, 18], "900 K": [0.023, 0.23, 2.1, 16]}, "conductivity_over_relaxation_time_by_axis_1e18_per_ohm_m_s": {"best conducting": {"300 K": [0.1, 1.0, 8.0, 43], "600 K": [0.068, 0.68, 6.1, 39], "900 K": [0.049, 0.49, 4.6, 33]}, "second": {"300 K": [0.023, 0.22, 1.8, 11], "600 K": [0.016, 0.16, 1.4, 9.8], "900 K": [0.012, 0.12, 1.2, 9.4]}, "third": {"300 K": [0.0098, 0.096, 0.86, 6.4], "600 K": [0.0079, 0.078, 0.74, 5.8], "900 K": [0.0066, 0.065, 0.64, 5.3]}}, "undoped_seebeck_coefficient_microvolt_per_K": {"900 K": -597}, "undoped_seebeck_coefficient_with_scattering_by_density_of_states_microvolt_per_K": {"900 K": -796}, "undoped_seebeck_coefficient_by_axis_microvolt_per_K": {"best conducting": {"900 K": -380}, "second": {"900 K": -710}, "third": {"900 K": -775}}, "undoped_conductivity_over_relaxation_time_1e18_per_ohm_m_s": {"900 K": 0.00073}, "undoped_conductivity_over_relaxation_time_by_axis_1e18_per_ohm_m_s": {"best conducting": {"900 K": 0.00087}, "second": {"900 K": 0.00067}, "third": {"900 K": 0.00064}}, "undoped_carriers_of_each_sign_per_cm3": {"900 K": 4400000000000000.0}, "fermi_level_below_the_valence_band_top_eV": {"300 K": [-0.08, -0.01, 0.07, 0.23], "600 K": [-0.23, -0.11, 0.02, 0.21], "900 K": [-0.42, -0.24, -0.05, 0.18]}, "conductivity_mass_in_electron_masses": {"300 K": [0.62, 0.64, 0.79, 1.4], "600 K": [0.92, 0.93, 1.0, 1.6], "900 K": [1.2, 1.2, 1.3, 1.8]}, "seebeck_mass_in_electron_masses": {"300 K": [0.87, 0.89, 1.1, 1.7], "600 K": [1.2, 1.2, 1.3, 1.6], "900 K": [1.4, 1.4, 1.4, 1.5]}, "highest_power_factor_over_relaxation_time_1e10_W_per_m_K2_s": {"300 K": 6.1, "600 K": 17, "900 K": 26}, "doping_at_that_power_factor_per_cm3": {"300 K": 2e+20, "600 K": 4e+20, "900 K": 5e+20}, "seebeck_coefficient_at_that_power_factor_microvolt_per_K": {"300 K": 99, "600 K": 139, "900 K": 163}, "with_a_coefficient_of_at_least_100_microvolt_per_K": {"highest_power_factor_over_relaxation_time_1e10_W_per_m_K2_s": {"300 K": 6.1}, "doping_at_that_power_factor_per_cm3": {"300 K": 2e+20}, "seebeck_coefficient_at_that_power_factor_microvolt_per_K": {"300 K": 101}}, "gap_of_these_bands_eV": 1.43}, "ground_state": {"method": "r²SCAN+rVV10", "program": "dft", "energy_above_hull_meV_per_atom": 9, "magnetic_order": "none"}, "notes_on_the_results": {"notes": ["The bands are r²SCAN's, corrected by a fit to HSE06's own levels at 38 k-points. Near the edges the fit misses a point that is left out of it by about 4 meV, on average.", "The bands have a gap of 1.43 eV, against a gap of 1.00 eV in r²SCAN with spin–orbit coupling.", "Within 0.3 eV of their top, the valence bands have maxima at Γ (one valley) and at Γ (one valley, 0.21 eV lower).", "The undoped values hang on the gap, and the coefficient above all on the assumption that electrons and holes have the same relaxation time. At 900 K they hold only for a perfect crystal, since a real one's defects can outnumber so few carriers. At 900 K the coefficient can be tens of μV/K off, since the sums count no state over 18 kT from the Fermi level. At 300 and 600 K the gap is too wide for the sums to give them.", "The highest power factor is sought among the dopings of 10¹⁷ to 10²¹ per cm³ that give the coefficient the carriers' own sign, and leave the Fermi level within 0.5 eV of the gap. At 300 K its coefficient is under 100 μV/K in size, so the carriers' own conduction of heat would leave a poor thermoelectric.", "The remaining notes are on the crystal's structure and ground state.", "The crystal lies 9 meV per atom above another structure of this formula, one built by analogy with a form of In₂S₃, in space group I4_1/amd.", "At its size, the gap in r²SCAN+rVV10 is typically 20 to 40% too narrow, by our tests, and can be under half the real one."]}, "run_times": {"this_property": ["r²SCAN single point, 2 runs (10 atoms): 14 s (36 k-points) and 36 s (135 k-points) on 4 vCPUs (AMD EPYC).", "r²SCAN single point with band energies, 2 runs (10 atoms, 36 k-points): 15 s (bands at 5 k-points) and 38 s (bands at 64 k-points) on 4 vCPUs (AMD EPYC).", "r²SCAN+SOC single point with band energies, 5 runs (10 atoms, 36 k-points): from 17 s (bands at 8 k-points) to 59 s (bands at 89 k-points) on 16 vCPUs (AMD EPYC), summing to 2.8 min.", "Gaussian-process model of a hybrid's correction to the bands, 3 runs: 1 to 2 s each on 4 vCPUs (AMD EPYC), summing to 5 s.", "HSE06+SOC single point with band energies, 3 runs (10 atoms, 18 k-points, light settings): from 98 s (bands at 9 k-points) to 1.8 min (bands at 12 k-points) on 32 vCPUs (AMD EPYC), summing to 5.2 min.", "BoltzTraP2, band interpolation and Boltzmann transport (10 atoms, 14 bands, 183 irreducible k-points): 13 s on 4 vCPUs (AMD EPYC).", "BoltzTraP2, band interpolation and search for valleys (10 atoms, 14 bands, 183 irreducible k-points): 8 s on 4 vCPUs (AMD EPYC).", "Together these used 3.7 vCPU-hours."]}}